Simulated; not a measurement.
{"material": "amorphous Ti₂Y₂O₇ on GaN", "family": "amorphous insulators on GaN and silicon carbide", "design": {"channel": "GaN", "host": "Y", "guest": "Ti", "share": 0.5, "nitrogen": 0}, "what": "one periodic stack of amorphous Ti₂Y₂O₇ and GaN(0001), with two interfaces", "formula": "Ga120Ti20Y20H18N120O79", "method": "Quenched from the melt with the learned potential PET-MAD, and partly relaxed in r²SCAN with the channel's inner planes held. The barriers use this stack's line-up, HSE06 edges for the channel, and dielectric-dependent PBE0 edges for the vibrating glass. The channel is two mirrored halves, whose backs are capped with hydrogen and face each other across a gap.", "check_against_measurements": {"summary": "Barriers for holes were compared with 18 photoemission values from three groups, mostly of simple oxides on GaN. A change of insulator within one group's values was 0.63 eV off, against 1.03 eV for predicting no change, but among the metal oxides alone it was hardly better than predicting no change. Barriers for electrons failed the same check (1.6 eV off, no better than no change), and oxynitrides, the interface's own dipole and the other properties are unchecked.", "properties": {"barrier for holes": {"bar": "missed, with an error in a change of 0.63 eV, where 0.5 was allowed and predicting no change gives 1.03", "least_change_taken_as_resolved": "0.65 eV"}}, "failed": {"barrier for electrons": "an error in a change of 1.63 eV, against a bar of 0.50 and 1.60 for predicting no change"}}, "known_limit": "Against 12 measured cases on GaN and SiC, ten of this method's conduction edges were within about 0.8 eV, as often high as low. MgO's was about 3 eV too low, and that of an oxide of Al and Ti 1.5 eV too high. So a change in the barrier for electrons between insulators was no better than predicting none.", "caveats": ["By our own rule, a cell is partly crystallised if its cations' strongest Bragg peak is over half a perfect crystal's. Glassy ones have 0.15 to 0.4 of it, and some lie between.", "The hybrid's gaps of these glasses can miss those of real films by about 2 eV either way. Silica's is 9.9 eV against a measured 8.9 (Afanas'ev and Stesmans, 2000), and MgO's barriers on GaN are 2.3 eV for holes and 0.1 for electrons, against a measured 1.2 and 2.8 (Supardan and colleagues, 2019)."], "against_photoemission": "This very pair wasn't compared. In the check's TiO₂ on GaN, the insulator's conduction edge over the channel's valence edge is 0.53 eV above one group's measured value, and the barrier for holes is 0.34 eV above one group's measured value. This design may miss by another amount.", "quench_ps": 13.8, "partly_crystallised": false, "strongest_bragg_peak_of_the_cations": 0.261, "barriers_ev": {"electrons": 0.984, "holes": 1.084}, "r2scan_gap_at_one_k_point_ev": 2.355, "largest_force_left_ev_angstrom": 0.113, "structure_from_learned_potential": {"lattice_angstrom": [[9.567, 5.524, 0.0], [-9.567, 5.524, 0.0], [0.0, 0.0, 45.682]], "sites_fractional": [["Ga", 0.9988, 0.5001, 0.6172], ["Ga", 0.1609, 0.8318, 0.6148], ["Ga", 0.9965, 0.9991, 0.6136], ["Ga", 0.1666, 0.329, 0.6159], ["Ga", 0.3315, 0.6664, 0.6134], ["Ga", 0.3339, 0.1635, 0.6181], ["Ga", 0.4975, 0.4976, 0.6132], ["Ga", 0.6648, 0.8292, 0.6118], ["Ga", 0.4997, 0.9969, 0.6127], ["Ga", 0.6649, 0.3258, 0.6126], ["Ga", 0.8288, 0.6632, 0.6144], ["Ga", 0.8359, 0.1661, 0.6122], ["N", 0.1634, 0.6652, 0.6006], ["N", 0.3318, 0.9979, 0.6013], ["N", 0.1679, 0.1644, 0.601], ["N", 0.3291, 0.497, 0.6009], ["N", 0.4982, 0.8303, 0.5989], ["N", 0.4986, 0.33, 0.6007], ["N", 0.6643, 0.6621, 0.599], ["N", 0.8301, 0.9974, 0.5991], ["N", 0.6669, 0.1613, 0.5985], ["N", 0.8323, 0.4978, 0.6009], ["N", 0.9939, 0.8308, 0.6002], ["N", 0.0035, 0.336, 0.6012], ["Ga", 0.1658, 0.6664, 0.5579], ["Ga", 0.3327, 0.0002, 0.5581], ["Ga", 0.1676, 0.1667, 0.5581], ["Ga", 0.3323, 0.4993, 0.5576], ["Ga", 0.4997, 0.833, 0.5567], ["Ga", 0.4992, 0.3322, 0.5578], ["Ga", 0.6667, 0.6657, 0.5568], ["Ga", 0.8332, 0.9997, 0.5567], ["Ga", 0.6667, 0.1658, 0.5565], ["Ga", 0.8339, 0.5001, 0.5579], ["Ga", 0.9991, 0.8329, 0.5575], ["Ga", 0.0015, 0.3349, 0.558], ["N", 0.0, 0.5, 0.5433], ["N", 0.1667, 0.8333, 0.5433], ["N", 0.0, 0.0, 0.5433], ["N", 0.1667, 0.3333, 0.5433], ["N", 0.3333, 0.6667, 0.5433], ["N", 0.3333, 0.1667, 0.5433], ["N", 0.5, 0.5, 0.5433], ["N", 0.6667, 0.8333, 0.5433], ["N", 0.5, 0.0, 0.5433], ["N", 0.6667, 0.3333, 0.5433], ["N", 0.8333, 0.6667, 0.5433], ["N", 0.8333, 0.1667, 0.5433], ["Ga", 0.0, 0.5, 0.5005], ["Ga", 0.1667, 0.8333, 0.5005], ["Ga", 0.0, 0.0, 0.5005], ["Ga", 0.1667, 0.3333, 0.5005], ["Ga", 0.3333, 0.6667, 0.5005], ["Ga", 0.3333, 0.1667, 0.5005], ["Ga", 0.5, 0.5, 0.5005], ["Ga", 0.6667, 0.8333, 0.5005], ["Ga", 0.5, 0.0, 0.5005], ["Ga", 0.6667, 0.3333, 0.5005], ["Ga", 0.8333, 0.6667, 0.5005], ["Ga", 0.8333, 0.1667, 0.5005], ["N", 0.1667, 0.6667, 0.4865], ["N", 0.3333, 1.0, 0.4865], ["N", 0.1667, 0.1667, 0.4865], ["N", 0.3333, 0.5, 0.4865], ["N", 0.5, 0.8333, 0.4865], ["N", 0.5, 0.3333, 0.4865], ["N", 0.6667, 0.6667, 0.4865], ["N", 0.8333, 1.0, 0.4865], ["N", 0.6667, 0.1667, 0.4865], ["N", 0.8333, 0.5, 0.4865], ["N", 0.0, 0.8333, 0.4865], ["N", 1.0, 0.3333, 0.4865], ["Ga", 0.1667, 0.6667, 0.4436], ["Ga", 0.3333, 1.0, 0.4436], ["Ga", 0.1667, 0.1667, 0.4436], ["Ga", 0.3333, 0.5, 0.4436], ["Ga", 0.5, 0.8333, 0.4436], ["Ga", 0.5, 0.3333, 0.4436], ["Ga", 0.6667, 0.6667, 0.4436], ["Ga", 0.8333, 1.0, 0.4436], ["Ga", 0.6667, 0.1667, 0.4436], ["Ga", 0.8333, 0.5, 0.4436], ["Ga", 0.0, 0.8333, 0.4436], ["Ga", 1.0, 0.3333, 0.4436], ["N", 0.0, 0.5, 0.4296], ["N", 0.1667, 0.8333, 0.4296], ["N", 0.0, 0.0, 0.4296], ["N", 0.1667, 0.3333, 0.4296], ["N", 0.3333, 0.6667, 0.4296], ["N", 0.3333, 0.1667, 0.4296], ["N", 0.5, 0.5, 0.4296], ["N", 0.6667, 0.8333, 0.4296], ["N", 0.5, 0.0, 0.4296], ["N", 0.6667, 0.3333, 0.4296], ["N", 0.8333, 0.6667, 0.4296], ["N", 0.8333, 0.1667, 0.4296], ["Ga", 0.0, 0.5, 0.3868], ["Ga", 0.1667, 0.8333, 0.3868], ["Ga", 0.0, 0.0, 0.3868], ["Ga", 0.1667, 0.3333, 0.3868], ["Ga", 0.3333, 0.6667, 0.3868], ["Ga", 0.3333, 0.1667, 0.3868], ["Ga", 0.5, 0.5, 0.3868], ["Ga", 0.6667, 0.8333, 0.3868], ["Ga", 0.5, 0.0, 0.3868], ["Ga", 0.6667, 0.3333, 0.3868], ["Ga", 0.8333, 0.6667, 0.3868], ["Ga", 0.8333, 0.1667, 0.3868], ["N", 0.1667, 0.6667, 0.3728], ["N", 0.3333, 1.0, 0.3728], ["N", 0.1667, 0.1667, 0.3728], ["N", 0.3333, 0.5, 0.3728], ["N", 0.5, 0.8333, 0.3728], ["N", 0.5, 0.3333, 0.3728], ["N", 0.6667, 0.6667, 0.3728], ["N", 0.8333, 1.0, 0.3728], ["N", 0.6667, 0.1667, 0.3728], ["N", 0.8333, 0.5, 0.3728], ["N", 0.0, 0.8333, 0.3728], ["N", 1.0, 0.3333, 0.3728], ["H", 0.3333, 1.0, 0.3504], ["H", 0.1667, 0.1667, 0.3504], ["H", 0.3333, 0.5, 0.3504], ["H", 0.5, 0.8333, 0.3504], ["H", 0.6667, 0.6667, 0.3504], ["H", 0.6667, 0.1667, 0.3504], ["H", 0.8333, 0.5, 0.3504], ["H", 0.0, 0.8333, 0.3504], ["H", 1.0, 0.3333, 0.3504], ["Ga", 0.9968, 0.5007, 0.9992], ["Ga", 0.1655, 0.8342, 0.0005], ["Ga", 0.9994, 0.0017, 0.0011], ["Ga", 0.1594, 0.3317, 0.9987], ["Ga", 0.3308, 0.6619, 0.9986], ["Ga", 0.3305, 0.1693, 0.001], ["Ga", 0.4986, 0.5009, 0.008], ["Ga", 0.665, 0.8365, 0.0009], ["Ga", 0.4961, 0.0012, 0.0004], ["Ga", 0.6621, 0.3293, 0.9972], ["Ga", 0.8332, 0.6707, 0.999], ["Ga", 0.8292, 0.1645, 0.9986], ["N", 0.1674, 0.6671, 0.0131], ["N", 0.3306, 0.0024, 0.0145], ["N", 0.165, 0.1704, 0.0145], ["N", 0.3295, 0.4974, 0.0143], ["N", 0.4953, 0.8312, 0.014], ["N", 0.4995, 0.3339, 0.0142], ["N", 0.6653, 0.6689, 0.0143], ["N", 0.8319, 0.9999, 0.0144], ["N", 0.6631, 0.1667, 0.0136], ["N", 0.8262, 0.4987, 0.0126], ["N", 0.999, 0.8338, 0.0149], ["N", 0.9958, 0.3339, 0.014], ["Ga", 0.1667, 0.6666, 0.0563], ["Ga", 0.333, 0.9998, 0.0569], ["Ga", 0.1664, 0.1675, 0.0568], ["Ga", 0.3306, 0.4996, 0.0575], ["Ga", 0.499, 0.833, 0.0566], ["Ga", 0.5006, 0.3315, 0.0576], ["Ga", 0.6689, 0.669, 0.0576], ["Ga", 0.8337, 0.0009, 0.0568], ["Ga", 0.6668, 0.1669, 0.0562], ["Ga", 0.8322, 0.4994, 0.0557], ["Ga", 0.0002, 0.8336, 0.057], ["Ga", 0.9991, 0.3332, 0.0562], ["N", 0.0, 0.5, 0.0709], ["N", 0.1667, 0.8333, 0.0709], ["N", 0.0, 0.0, 0.0709], ["N", 0.1667, 0.3333, 0.0709], ["N", 0.3333, 0.6667, 0.0709], ["N", 0.3333, 0.1667, 0.0709], ["N", 0.5, 0.5, 0.0709], ["N", 0.6667, 0.8333, 0.0709], ["N", 0.5, 0.0, 0.0709], ["N", 0.6667, 0.3333, 0.0709], ["N", 0.8333, 0.6667, 0.0709], ["N", 0.8333, 0.1667, 0.0709], ["Ga", 0.0, 0.5, 0.1137], ["Ga", 0.1667, 0.8333, 0.1137], ["Ga", 0.0, 0.0, 0.1137], ["Ga", 0.1667, 0.3333, 0.1137], ["Ga", 0.3333, 0.6667, 0.1137], ["Ga", 0.3333, 0.1667, 0.1137], ["Ga", 0.5, 0.5, 0.1137], ["Ga", 0.6667, 0.8333, 0.1137], ["Ga", 0.5, 0.0, 0.1137], ["Ga", 0.6667, 0.3333, 0.1137], ["Ga", 0.8333, 0.6667, 0.1137], ["Ga", 0.8333, 0.1667, 0.1137], ["N", 0.1667, 0.6667, 0.1277], ["N", 0.3333, 1.0, 0.1277], ["N", 0.1667, 0.1667, 0.1277], ["N", 0.3333, 0.5, 0.1277], ["N", 0.5, 0.8333, 0.1277], ["N", 0.5, 0.3333, 0.1277], ["N", 0.6667, 0.6667, 0.1277], ["N", 0.8333, 1.0, 0.1277], ["N", 0.6667, 0.1667, 0.1277], ["N", 0.8333, 0.5, 0.1277], ["N", 0.0, 0.8333, 0.1277], ["N", 1.0, 0.3333, 0.1277], ["Ga", 0.1667, 0.6667, 0.1706], ["Ga", 0.3333, 1.0, 0.1706], ["Ga", 0.1667, 0.1667, 0.1706], ["Ga", 0.3333, 0.5, 0.1706], ["Ga", 0.5, 0.8333, 0.1706], ["Ga", 0.5, 0.3333, 0.1706], ["Ga", 0.6667, 0.6667, 0.1706], ["Ga", 0.8333, 1.0, 0.1706], ["Ga", 0.6667, 0.1667, 0.1706], ["Ga", 0.8333, 0.5, 0.1706], ["Ga", 0.0, 0.8333, 0.1706], ["Ga", 1.0, 0.3333, 0.1706], ["N", 0.0, 0.5, 0.1846], ["N", 0.1667, 0.8333, 0.1846], ["N", 0.0, 0.0, 0.1846], ["N", 0.1667, 0.3333, 0.1846], ["N", 0.3333, 0.6667, 0.1846], ["N", 0.3333, 0.1667, 0.1846], ["N", 0.5, 0.5, 0.1846], ["N", 0.6667, 0.8333, 0.1846], ["N", 0.5, 0.0, 0.1846], ["N", 0.6667, 0.3333, 0.1846], ["N", 0.8333, 0.6667, 0.1846], ["N", 0.8333, 0.1667, 0.1846], ["Ga", 0.0, 0.5, 0.2274], ["Ga", 0.1667, 0.8333, 0.2274], ["Ga", 0.0, 0.0, 0.2274], ["Ga", 0.1667, 0.3333, 0.2274], ["Ga", 0.3333, 0.6667, 0.2274], ["Ga", 0.3333, 0.1667, 0.2274], ["Ga", 0.5, 0.5, 0.2274], ["Ga", 0.6667, 0.8333, 0.2274], ["Ga", 0.5, 0.0, 0.2274], ["Ga", 0.6667, 0.3333, 0.2274], ["Ga", 0.8333, 0.6667, 0.2274], ["Ga", 0.8333, 0.1667, 0.2274], ["N", 0.1667, 0.6667, 0.2414], ["N", 0.3333, 1.0, 0.2414], ["N", 0.1667, 0.1667, 0.2414], ["N", 0.3333, 0.5, 0.2414], ["N", 0.5, 0.8333, 0.2414], ["N", 0.5, 0.3333, 0.2414], ["N", 0.6667, 0.6667, 0.2414], ["N", 0.8333, 1.0, 0.2414], ["N", 0.6667, 0.1667, 0.2414], ["N", 0.8333, 0.5, 0.2414], ["N", 0.0, 0.8333, 0.2414], ["N", 1.0, 0.3333, 0.2414], ["H", 0.3333, 1.0, 0.2638], ["H", 0.1667, 0.1667, 0.2638], ["H", 0.3333, 0.5, 0.2638], ["H", 0.5, 0.8333, 0.2638], ["H", 0.6667, 0.6667, 0.2638], ["H", 0.6667, 0.1667, 0.2638], ["H", 0.8333, 0.5, 0.2638], ["H", 0.0, 0.8333, 0.2638], ["H", 1.0, 0.3333, 0.2638], ["O", 0.973, 0.2769, 0.7074], ["O", 0.294, 0.5073, 0.7666], ["O", 0.6969, 0.2352, 0.7055], ["Ti", 0.012, 0.1689, 0.6769], ["O", 0.4704, 0.9716, 0.9607], ["O", 0.5053, 0.8487, 0.9077], ["Y", 0.7846, 0.1698, 0.7442], ["Ti", 0.6051, 0.5225, 0.8869], ["O", 0.6112, 0.4877, 0.7001], ["Y", 0.0038, 0.8685, 0.6856], ["Y", 0.802, 0.4663, 0.6821], ["O", 0.6557, 0.8435, 0.9602], ["Ti", 0.7878, 0.357, 0.876], ["Ti", 0.7076, 0.8811, 0.726], ["O", 0.2765, 0.6655, 0.849], ["O", 0.8619, 0.6259, 0.7739], ["O", 0.4336, 0.7559, 0.7991], ["Ti", 0.4915, 0.8332, 0.9456], ["Y", 0.0564, 0.4211, 0.8082], ["Y", 0.8832, 0.6036, 0.8186], ["O", 0.5335, 0.9955, 0.6533], ["O", 0.4798, 0.3945, 0.9167], ["O", 0.0592, 0.0542, 0.8532], ["Ti", 0.0119, 0.9354, 0.8112], ["O", 0.5414, 0.6076, 0.8151], ["Ti", 0.6799, 0.2147, 0.805], ["O", 0.153, 0.8458, 0.9598], ["O", 0.064, 0.0808, 0.7042], ["O", 0.4897, 0.5052, 0.6538], ["O", 0.7449, 0.6638, 0.9037], ["O", 0.7979, 0.6509, 0.6557], ["Y", 0.2852, 0.8194, 0.8129], ["O", 0.2768, 0.4378, 0.8235], ["Ti", 0.4759, 0.1781, 0.8537], ["O", 0.3477, 0.1666, 0.7423], ["O", 0.9243, 0.6327, 0.713], ["O", 0.7373, 0.0946, 0.7952], ["O", 0.1297, 0.8269, 0.654], ["O", 0.2355, 0.3377, 0.7227], ["O", 0.9958, 0.5173, 0.6574], ["O", 0.7846, 0.7806, 0.706], ["O", 0.6643, 0.1876, 0.8464], ["O", 0.833, 0.8159, 0.813], ["O", 0.8211, 0.9858, 0.8906], ["Y", 0.8279, 0.8703, 0.9306], ["Y", 0.3993, 0.7229, 0.7483], ["Ti", 0.4659, 0.2583, 0.7732], ["O", 0.5387, 0.4431, 0.7681], ["O", 0.8561, 0.1755, 0.6534], ["O", 0.0616, 0.1231, 0.8008], ["Y", 0.7186, 0.6066, 0.7416], ["O", 0.0495, 0.2754, 0.845], ["Ti", 0.1653, 0.0006, 0.9425], ["O", 0.3284, 0.2135, 0.8532], ["O", 0.1731, 0.8756, 0.7142], ["O", 0.9914, 0.5144, 0.9596], ["O", 0.0841, 0.8339, 0.8309], ["O", 0.8496, 0.2288, 0.8869], ["O", 0.5004, 0.2102, 0.8122], ["O", 0.6805, 0.29, 0.6514], ["Ti", 0.399, 0.4725, 0.791], ["Y", 0.3692, 0.3316, 0.6856], ["O", 0.3058, 0.0719, 0.912], ["O", 0.9739, 0.0089, 0.6533], ["Y", 0.9641, 0.6596, 0.9312], ["O", 0.5714, 0.2168, 0.8937], ["O", 0.3043, 0.8569, 0.7646], ["O", 0.3625, 0.6528, 0.9581], ["O", 0.5248, 0.7007, 0.7013], ["Ti", 0.4517, 0.6617, 0.8422], ["O", 0.3411, 0.6988, 0.6536], ["Y", 0.2948, 0.4416, 0.9233], ["O", 0.6073, 0.2946, 0.958], ["Y", 0.667, 0.8646, 0.7968], ["O", 0.638, 0.7919, 0.6516], ["O", 0.6869, 0.455, 0.8596], ["O", 0.8308, 0.3826, 0.8033], ["Y", 0.0693, 0.7254, 0.7525], ["O", 0.1658, 0.3042, 0.6577], ["O", 0.8267, 0.1626, 0.9594], ["Ti", 0.5027, 0.822, 0.6749], ["O", 0.8342, 0.7016, 0.96], ["O", 0.3805, 0.9907, 0.853], ["O", 0.0928, 0.6296, 0.7983], ["O", 0.161, 0.3584, 0.9594], ["O", 0.8506, 0.4493, 0.9087], ["Y", 0.1188, 0.1209, 0.7522], ["O", 0.5865, 0.9437, 0.7457], ["Ti", 0.6395, 0.6475, 0.6757], ["Y", 0.1693, 0.9514, 0.8746], ["O", 0.3229, 0.1703, 0.9604], ["O", 0.1114, 0.7306, 0.8903], ["O", 0.1677, 0.5882, 0.7267], ["O", 0.3893, 0.8344, 0.7028], ["O", 0.0092, 0.3169, 0.7642], ["Ti", 0.979, 0.1491, 0.8773], ["O", 0.8565, 0.0091, 0.7463], ["O", 0.099, 0.2342, 0.9057], ["O", 0.6012, 0.2062, 0.764], ["O", 0.0171, 0.0126, 0.9609], ["O", 0.6922, 0.9888, 0.6944], ["Y", 0.6389, 0.0104, 0.8782], ["O", 0.9607, 0.4854, 0.8532], ["O", 0.5873, 0.8424, 0.8457], ["O", 0.3131, 0.2718, 0.793], ["O", 0.3482, 0.1768, 0.6575], ["O", 0.1549, 0.5046, 0.9044], ["O", 0.0315, 0.8972, 0.9135], ["Ti", 0.1287, 0.5933, 0.8749], ["Y", 0.9596, 0.3297, 0.9332], ["Ti", 0.4776, 0.2307, 0.9297], ["O", 0.0727, 0.9223, 0.7737], ["Ti", 0.1201, 0.4019, 0.732], ["O", 0.6251, 0.7351, 0.7559], ["Y", 0.3982, 0.0029, 0.7295], ["Ti", 0.6925, 0.143, 0.672], ["O", 0.4726, 0.5713, 0.8757], ["Y", 0.1709, 0.6958, 0.683], ["Ti", 0.1914, 0.2353, 0.8301]]}, "structure_after_r2scan": {"lattice_angstrom": [[9.567, 5.524, 0.0], [-9.567, 5.524, 0.0], [0.0, 0.0, 45.682]], "sites_fractional": [["Ga", 0.0021, 0.5019, 0.617], ["Ga", 0.1635, 0.8331, 0.615], ["Ga", 0.9987, 0.0004, 0.6138], ["Ga", 0.1693, 0.3303, 0.6156], ["Ga", 0.334, 0.6683, 0.6136], ["Ga", 0.3359, 0.165, 0.6177], ["Ga", 0.5001, 0.499, 0.6134], ["Ga", 0.6666, 0.8301, 0.6118], ["Ga", 0.5026, 0.9985, 0.613], ["Ga", 0.6672, 0.3272, 0.6128], ["Ga", 0.8311, 0.6647, 0.6143], ["Ga", 0.8386, 0.1679, 0.6123], ["N", 0.1662, 0.667, 0.6007], ["N", 0.3346, 0.9992, 0.6014], ["N", 0.1696, 0.1655, 0.6009], ["N", 0.3319, 0.4988, 0.601], ["N", 0.5004, 0.8319, 0.599], ["N", 0.5011, 0.3316, 0.6008], ["N", 0.6663, 0.6634, 0.599], ["N", 0.8322, 0.9987, 0.5993], ["N", 0.6694, 0.1628, 0.5987], ["N", 0.8346, 0.4991, 0.601], ["N", 0.9964, 0.8324, 0.6003], ["N", 0.0059, 0.3372, 0.6011], ["Ga", 0.1661, 0.6666, 0.558], ["Ga", 0.3332, 0.0003, 0.5582], ["Ga", 0.1678, 0.1668, 0.5581], ["Ga", 0.3326, 0.4996, 0.5577], ["Ga", 0.4998, 0.8333, 0.5568], ["Ga", 0.4996, 0.3325, 0.5579], ["Ga", 0.6669, 0.6659, 0.5569], ["Ga", 0.8334, 0.9999, 0.5569], ["Ga", 0.6669, 0.1659, 0.5566], ["Ga", 0.8341, 0.5003, 0.558], ["Ga", 0.9994, 0.8331, 0.5576], ["Ga", 0.0018, 0.3351, 0.5579], ["N", 0.0, 0.5, 0.5433], ["N", 0.1667, 0.8333, 0.5433], ["N", 0.0, 0.0, 0.5433], ["N", 0.1667, 0.3333, 0.5433], ["N", 0.3333, 0.6667, 0.5433], ["N", 0.3333, 0.1667, 0.5433], ["N", 0.5, 0.5, 0.5433], ["N", 0.6667, 0.8333, 0.5433], ["N", 0.5, 0.0, 0.5433], ["N", 0.6667, 0.3333, 0.5433], ["N", 0.8333, 0.6667, 0.5433], ["N", 0.8333, 0.1667, 0.5433], ["Ga", 0.0, 0.5, 0.5005], ["Ga", 0.1667, 0.8333, 0.5005], ["Ga", 0.0, 0.0, 0.5005], ["Ga", 0.1667, 0.3333, 0.5005], ["Ga", 0.3333, 0.6667, 0.5005], ["Ga", 0.3333, 0.1667, 0.5005], ["Ga", 0.5, 0.5, 0.5005], ["Ga", 0.6667, 0.8333, 0.5005], ["Ga", 0.5, 0.0, 0.5005], ["Ga", 0.6667, 0.3333, 0.5005], ["Ga", 0.8333, 0.6667, 0.5005], ["Ga", 0.8333, 0.1667, 0.5005], ["N", 0.1667, 0.6667, 0.4865], ["N", 0.3333, 1.0, 0.4865], ["N", 0.1667, 0.1667, 0.4865], ["N", 0.3333, 0.5, 0.4865], ["N", 0.5, 0.8333, 0.4865], ["N", 0.5, 0.3333, 0.4865], ["N", 0.6667, 0.6667, 0.4865], ["N", 0.8333, 1.0, 0.4865], ["N", 0.6667, 0.1667, 0.4865], ["N", 0.8333, 0.5, 0.4865], ["N", 0.0, 0.8333, 0.4865], ["N", 1.0, 0.3333, 0.4865], ["Ga", 0.1667, 0.6667, 0.4436], ["Ga", 0.3333, 1.0, 0.4436], ["Ga", 0.1667, 0.1667, 0.4436], ["Ga", 0.3333, 0.5, 0.4436], ["Ga", 0.5, 0.8333, 0.4436], ["Ga", 0.5, 0.3333, 0.4436], ["Ga", 0.6667, 0.6667, 0.4436], ["Ga", 0.8333, 1.0, 0.4436], ["Ga", 0.6667, 0.1667, 0.4436], ["Ga", 0.8333, 0.5, 0.4436], ["Ga", 0.0, 0.8333, 0.4436], ["Ga", 1.0, 0.3333, 0.4436], ["N", 0.0, 0.5, 0.4296], ["N", 0.1667, 0.8333, 0.4296], ["N", 0.0, 0.0, 0.4296], ["N", 0.1667, 0.3333, 0.4296], ["N", 0.3333, 0.6667, 0.4296], ["N", 0.3333, 0.1667, 0.4296], ["N", 0.5, 0.5, 0.4296], ["N", 0.6667, 0.8333, 0.4296], ["N", 0.5, 0.0, 0.4296], ["N", 0.6667, 0.3333, 0.4296], ["N", 0.8333, 0.6667, 0.4296], ["N", 0.8333, 0.1667, 0.4296], ["Ga", 0.0, 0.5, 0.3868], ["Ga", 0.1667, 0.8333, 0.3868], ["Ga", 0.0, 0.0, 0.3868], ["Ga", 0.1667, 0.3333, 0.3868], ["Ga", 0.3333, 0.6667, 0.3868], ["Ga", 0.3333, 0.1667, 0.3868], ["Ga", 0.5, 0.5, 0.3868], ["Ga", 0.6667, 0.8333, 0.3868], ["Ga", 0.5, 0.0, 0.3868], ["Ga", 0.6667, 0.3333, 0.3868], ["Ga", 0.8333, 0.6667, 0.3868], ["Ga", 0.8333, 0.1667, 0.3868], ["N", 0.1667, 0.6667, 0.3728], ["N", 0.3333, 1.0, 0.3728], ["N", 0.1667, 0.1667, 0.3728], ["N", 0.3333, 0.5, 0.3728], ["N", 0.5, 0.8333, 0.3728], ["N", 0.5, 0.3333, 0.3728], ["N", 0.6667, 0.6667, 0.3728], ["N", 0.8333, 1.0, 0.3728], ["N", 0.6667, 0.1667, 0.3728], ["N", 0.8333, 0.5, 0.3728], ["N", 0.0, 0.8333, 0.3728], ["N", 1.0, 0.3333, 0.3728], ["H", 0.3333, 1.0, 0.3504], ["H", 0.1667, 0.1667, 0.3504], ["H", 0.3333, 0.5, 0.3504], ["H", 0.5, 0.8333, 0.3504], ["H", 0.6667, 0.6667, 0.3504], ["H", 0.6667, 0.1667, 0.3504], ["H", 0.8333, 0.5, 0.3504], ["H", 0.0, 0.8333, 0.3504], ["H", 1.0, 0.3333, 0.3504], ["Ga", 0.9989, 0.5016, 0.999], ["Ga", 0.1674, 0.8352, 0.0006], ["Ga", 0.0019, 0.0024, 0.0008], ["Ga", 0.1616, 0.333, 0.9986], ["Ga", 0.3336, 0.6634, 0.9983], ["Ga", 0.3326, 0.1707, 0.0006], ["Ga", 0.5005, 0.5018, 0.0079], ["Ga", 0.6677, 0.8372, 0.0009], ["Ga", 0.4981, 0.0016, 0.0002], ["Ga", 0.6641, 0.3297, 0.9973], ["Ga", 0.8356, 0.6712, 0.9987], ["Ga", 0.8318, 0.1656, 0.9981], ["N", 0.1698, 0.6683, 0.013], ["N", 0.3328, 0.0037, 0.0142], ["N", 0.1671, 0.1713, 0.0143], ["N", 0.3314, 0.4988, 0.0142], ["N", 0.4979, 0.8321, 0.014], ["N", 0.5014, 0.3346, 0.0141], ["N", 0.6678, 0.6696, 0.0141], ["N", 0.8345, 0.001, 0.0142], ["N", 0.6655, 0.1671, 0.0135], ["N", 0.8284, 0.4993, 0.0125], ["N", 0.0011, 0.8346, 0.0148], ["N", 0.9979, 0.3349, 0.0138], ["Ga", 0.167, 0.6667, 0.0561], ["Ga", 0.3332, 0.0001, 0.0568], ["Ga", 0.1665, 0.1676, 0.0567], ["Ga", 0.3306, 0.4997, 0.0574], ["Ga", 0.4993, 0.8331, 0.0565], ["Ga", 0.5007, 0.3314, 0.0574], ["Ga", 0.6693, 0.6692, 0.0575], ["Ga", 0.8341, 0.0012, 0.0566], ["Ga", 0.6672, 0.1669, 0.0561], ["Ga", 0.8324, 0.4995, 0.0557], ["Ga", 0.0004, 0.8337, 0.0569], ["Ga", 0.9992, 0.3333, 0.0561], ["N", 0.0, 0.5, 0.0709], ["N", 0.1667, 0.8333, 0.0709], ["N", 0.0, 0.0, 0.0709], ["N", 0.1667, 0.3333, 0.0709], ["N", 0.3333, 0.6667, 0.0709], ["N", 0.3333, 0.1667, 0.0709], ["N", 0.5, 0.5, 0.0709], ["N", 0.6667, 0.8333, 0.0709], ["N", 0.5, 0.0, 0.0709], ["N", 0.6667, 0.3333, 0.0709], ["N", 0.8333, 0.6667, 0.0709], ["N", 0.8333, 0.1667, 0.0709], ["Ga", 0.0, 0.5, 0.1137], ["Ga", 0.1667, 0.8333, 0.1137], ["Ga", 0.0, 0.0, 0.1137], ["Ga", 0.1667, 0.3333, 0.1137], ["Ga", 0.3333, 0.6667, 0.1137], ["Ga", 0.3333, 0.1667, 0.1137], ["Ga", 0.5, 0.5, 0.1137], ["Ga", 0.6667, 0.8333, 0.1137], ["Ga", 0.5, 0.0, 0.1137], ["Ga", 0.6667, 0.3333, 0.1137], ["Ga", 0.8333, 0.6667, 0.1137], ["Ga", 0.8333, 0.1667, 0.1137], ["N", 0.1667, 0.6667, 0.1277], ["N", 0.3333, 1.0, 0.1277], ["N", 0.1667, 0.1667, 0.1277], ["N", 0.3333, 0.5, 0.1277], ["N", 0.5, 0.8333, 0.1277], ["N", 0.5, 0.3333, 0.1277], ["N", 0.6667, 0.6667, 0.1277], ["N", 0.8333, 1.0, 0.1277], ["N", 0.6667, 0.1667, 0.1277], ["N", 0.8333, 0.5, 0.1277], ["N", 0.0, 0.8333, 0.1277], ["N", 1.0, 0.3333, 0.1277], ["Ga", 0.1667, 0.6667, 0.1706], ["Ga", 0.3333, 1.0, 0.1706], ["Ga", 0.1667, 0.1667, 0.1706], ["Ga", 0.3333, 0.5, 0.1706], ["Ga", 0.5, 0.8333, 0.1706], ["Ga", 0.5, 0.3333, 0.1706], ["Ga", 0.6667, 0.6667, 0.1706], ["Ga", 0.8333, 1.0, 0.1706], ["Ga", 0.6667, 0.1667, 0.1706], ["Ga", 0.8333, 0.5, 0.1706], ["Ga", 0.0, 0.8333, 0.1706], ["Ga", 1.0, 0.3333, 0.1706], ["N", 0.0, 0.5, 0.1846], ["N", 0.1667, 0.8333, 0.1846], ["N", 0.0, 0.0, 0.1846], ["N", 0.1667, 0.3333, 0.1846], ["N", 0.3333, 0.6667, 0.1846], ["N", 0.3333, 0.1667, 0.1846], ["N", 0.5, 0.5, 0.1846], ["N", 0.6667, 0.8333, 0.1846], ["N", 0.5, 0.0, 0.1846], ["N", 0.6667, 0.3333, 0.1846], ["N", 0.8333, 0.6667, 0.1846], ["N", 0.8333, 0.1667, 0.1846], ["Ga", 0.0, 0.5, 0.2274], ["Ga", 0.1667, 0.8333, 0.2274], ["Ga", 0.0, 0.0, 0.2274], ["Ga", 0.1667, 0.3333, 0.2274], ["Ga", 0.3333, 0.6667, 0.2274], ["Ga", 0.3333, 0.1667, 0.2274], ["Ga", 0.5, 0.5, 0.2274], ["Ga", 0.6667, 0.8333, 0.2274], ["Ga", 0.5, 0.0, 0.2274], ["Ga", 0.6667, 0.3333, 0.2274], ["Ga", 0.8333, 0.6667, 0.2274], ["Ga", 0.8333, 0.1667, 0.2274], ["N", 0.1667, 0.6667, 0.2414], ["N", 0.3333, 1.0, 0.2414], ["N", 0.1667, 0.1667, 0.2414], ["N", 0.3333, 0.5, 0.2414], ["N", 0.5, 0.8333, 0.2414], ["N", 0.5, 0.3333, 0.2414], ["N", 0.6667, 0.6667, 0.2414], ["N", 0.8333, 1.0, 0.2414], ["N", 0.6667, 0.1667, 0.2414], ["N", 0.8333, 0.5, 0.2414], ["N", 0.0, 0.8333, 0.2414], ["N", 1.0, 0.3333, 0.2414], ["H", 0.3333, 1.0, 0.2638], ["H", 0.1667, 0.1667, 0.2638], ["H", 0.3333, 0.5, 0.2638], ["H", 0.5, 0.8333, 0.2638], ["H", 0.6667, 0.6667, 0.2638], ["H", 0.6667, 0.1667, 0.2638], ["H", 0.8333, 0.5, 0.2638], ["H", 0.0, 0.8333, 0.2638], ["H", 1.0, 0.3333, 0.2638], ["O", 0.9853, 0.2791, 0.7077], ["O", 0.3007, 0.5091, 0.7682], ["O", 0.7115, 0.2428, 0.7056], ["Ti", 0.0214, 0.1722, 0.6768], ["O", 0.4786, 0.9739, 0.9606], ["O", 0.5221, 0.8566, 0.9076], ["Y", 0.7968, 0.1728, 0.744], ["Ti", 0.6206, 0.5252, 0.8866], ["O", 0.6207, 0.4919, 0.7001], ["Y", 0.0152, 0.8738, 0.6861], ["Y", 0.8098, 0.4705, 0.6818], ["O", 0.6632, 0.8437, 0.9602], ["Ti", 0.8072, 0.3651, 0.8746], ["Ti", 0.7174, 0.884, 0.7258], ["O", 0.2918, 0.6688, 0.849], ["O", 0.8745, 0.6292, 0.7738], ["O", 0.4478, 0.7603, 0.7992], ["Ti", 0.5007, 0.8361, 0.9455], ["Y", 0.0757, 0.4262, 0.8075], ["Y", 0.9011, 0.6081, 0.8185], ["O", 0.5409, 0.9978, 0.6534], ["O", 0.492, 0.399, 0.9163], ["O", 0.0755, 0.0584, 0.8529], ["Ti", 0.0272, 0.9398, 0.8111], ["O", 0.5568, 0.6124, 0.8147], ["Ti", 0.6952, 0.2198, 0.8047], ["O", 0.16, 0.8494, 0.9599], ["O", 0.0822, 0.0892, 0.7037], ["O", 0.4961, 0.5077, 0.654], ["O", 0.7588, 0.6673, 0.9036], ["O", 0.8032, 0.6535, 0.6555], ["Y", 0.2983, 0.8225, 0.8131], ["O", 0.2932, 0.4405, 0.8242], ["Ti", 0.4885, 0.1779, 0.8537], ["O", 0.3611, 0.1703, 0.7425], ["O", 0.9373, 0.6377, 0.7125], ["O", 0.7502, 0.0984, 0.7949], ["O", 0.1358, 0.8281, 0.6543], ["O", 0.2507, 0.3457, 0.7231], ["O", 0.0028, 0.5207, 0.6572], ["O", 0.7939, 0.7837, 0.7058], ["O", 0.6794, 0.194, 0.8466], ["O", 0.8483, 0.8234, 0.8124], ["O", 0.8383, 0.9919, 0.8903], ["Y", 0.837, 0.8728, 0.9303], ["Y", 0.4103, 0.7243, 0.7486], ["Ti", 0.4802, 0.2625, 0.7732], ["O", 0.5509, 0.4471, 0.7676], ["O", 0.863, 0.1794, 0.6534], ["O", 0.0778, 0.1274, 0.8005], ["Y", 0.7308, 0.6103, 0.7414], ["O", 0.0641, 0.278, 0.8446], ["Ti", 0.1732, 0.0039, 0.9424], ["O", 0.3429, 0.2152, 0.853], ["O", 0.1849, 0.8797, 0.7144], ["O", 0.9963, 0.5155, 0.9595], ["O", 0.0975, 0.8366, 0.831], ["O", 0.8672, 0.2352, 0.8864], ["O", 0.5141, 0.2095, 0.8119], ["O", 0.6858, 0.2925, 0.6516], ["Ti", 0.4125, 0.4758, 0.7913], ["Y", 0.3782, 0.3339, 0.6857], ["O", 0.316, 0.073, 0.9124], ["O", 0.9799, 0.011, 0.6536], ["Y", 0.9735, 0.6629, 0.9307], ["O", 0.5802, 0.2234, 0.8933], ["O", 0.3168, 0.8589, 0.7649], ["O", 0.3691, 0.6564, 0.9579], ["O", 0.5341, 0.7051, 0.7015], ["Ti", 0.469, 0.6678, 0.8418], ["O", 0.3473, 0.702, 0.6538], ["Y", 0.3039, 0.439, 0.9236], ["O", 0.6137, 0.2958, 0.9579], ["Y", 0.6806, 0.869, 0.7962], ["O", 0.6437, 0.7948, 0.6517], ["O", 0.7085, 0.4653, 0.8587], ["O", 0.8482, 0.3865, 0.8033], ["Y", 0.0824, 0.7293, 0.7526], ["O", 0.1721, 0.3083, 0.6573], ["O", 0.8359, 0.166, 0.959], ["Ti", 0.509, 0.8251, 0.6749], ["O", 0.842, 0.703, 0.9597], ["O", 0.392, 0.9907, 0.8531], ["O", 0.107, 0.6337, 0.7981], ["O", 0.1663, 0.3606, 0.9593], ["O", 0.863, 0.4527, 0.9081], ["Y", 0.1325, 0.125, 0.752], ["O", 0.598, 0.9464, 0.7463], ["Ti", 0.6466, 0.6508, 0.6758], ["Y", 0.182, 0.9526, 0.8747], ["O", 0.3278, 0.1759, 0.9601], ["O", 0.1263, 0.7341, 0.8906], ["O", 0.1776, 0.5908, 0.7273], ["O", 0.3973, 0.8353, 0.7035], ["O", 0.0204, 0.3165, 0.7642], ["Ti", 0.996, 0.1549, 0.877], ["O", 0.8683, 0.0115, 0.7459], ["O", 0.1173, 0.2366, 0.9055], ["O", 0.6177, 0.2128, 0.7638], ["O", 0.0228, 0.013, 0.9607], ["O", 0.6998, 0.9934, 0.6947], ["Y", 0.6573, 0.0152, 0.8778], ["O", 0.9792, 0.4905, 0.8529], ["O", 0.605, 0.8488, 0.8454], ["O", 0.3303, 0.2759, 0.7936], ["O", 0.3523, 0.1792, 0.6571], ["O", 0.1686, 0.5057, 0.9043], ["O", 0.0413, 0.8992, 0.9133], ["Ti", 0.1452, 0.5977, 0.8751], ["Y", 0.9697, 0.3337, 0.9329], ["Ti", 0.4862, 0.2334, 0.9291], ["O", 0.0864, 0.9257, 0.7736], ["Ti", 0.1313, 0.4049, 0.7323], ["O", 0.6359, 0.7379, 0.7556], ["Y", 0.4101, 0.0053, 0.7301], ["Ti", 0.7006, 0.1473, 0.6721], ["O", 0.4926, 0.5778, 0.875], ["Y", 0.1773, 0.6975, 0.6836], ["Ti", 0.2068, 0.2376, 0.8299]]}, "definitions": "The barrier for holes is the channel's valence edge less the insulator's, and that for electrons is the insulator's conduction edge less the channel's. By our own rule, the glass's valence edge passes over one filled level for every 20 anions, which in oxides usually puts it 0.2 to 0.7 eV under the highest, and with nitrogen can put it further. Its conduction edge passes over up to as many empty levels that are spread over fewer than ten atoms.", "run_times": ["r²SCAN and HSE06 on the channel's crystal (4 atoms): 11 s on 16 vCPUs (Intel Xeon).", "melt, quench and vibrations of the glass with PET-MAD, 6 runs (99 atoms): 2,020 to 2,360 s each on 4 vCPUs (AMD EPYC).", "r²SCAN relaxation of the glass in the DFT code, 6 runs (99 atoms): 101 to 805 s each on 16 vCPUs (AMD EPYC, Intel Xeon).", "levels of the glass in the DFT code, once with HSE06 and twice with dielectric-dependent PBE0, 6 runs (99 atoms): 215 to 1,195 s each on 16 vCPUs (AMD EPYC, Intel Xeon).", "melt and quench of the insulator on the channel with PET-MAD, 10 runs (287 atoms): 691 to 1,631 s each on 16 vCPUs (AMD EPYC, Intel Xeon).", "r²SCAN relaxation of the stack in the DFT code, 10 runs (377 atoms): 365 to 616 s each on 16 vCPUs (AMD EPYC, Intel Xeon)."]}